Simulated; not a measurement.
{"formula": "KTl2BiBr6", "space_group": "R3", "property": "refractive index and optical absorption", "method": {"name": "r²SCAN+rVV10 by independent particles, moved to HSE06's gap, without excitons, local fields, phonons or spin–orbit coupling", "program": "dft", "known_error": "In our tests on 54 crystals with direct gaps over 1.2 eV, it missed the refractive index measured below the gap by 3% on average, while Abbe numbers were about a quarter too high, and absorption near the edge was often only half the measured."}, "notes": ["If p, d or f levels of Tl and Bi form a band edge, spin–orbit coupling mixes them, which can brighten a weak or forbidden transition, though not one that parity forbids, and can shrink the spread between polarisations.", "The onsets share the error of HSE06's gap. In our tests on ten halides of Tl or Pb, HSE06 without spin–orbit coupling missed the measured gap by 0.3 eV on average, either way.", "In our tests on five halides of Tl or Pb, HSE06's gap with the coupling was 0.4 to 1.0 eV narrower than the measured one.", "Coordinates of k are in the reciprocal axes of the conventional cell.", "The remaining notes are on the crystal's structure and ground state.", "Without spin–orbit coupling, the gap in r²SCAN+rVV10 of a compound of Pb, Bi or Po can be far wider than the real one, as it is in PbTe and Bi₂Te₃.", "With spin–orbit coupling a gap in r²SCAN+rVV10 is usually too narrow, so it needn't be nearer the real one than the gap without."], "caution": "Some of these results are doubtful; see the notes after them.", "structure": {"cell": {"a": 8.225, "c": 19.026}, "sites": [["K", "3a", 0, 0, 0], ["Tl", "3a", 0, 0, 0.2212], ["Tl", "3a", 0, 0, 0.7373], ["Bi", "3a", 0, 0, 0.5134], ["Br", "9b", 0.0184, 0.738, 0.6071], ["Br", "9b", 0.0681, 0.3426, 0.1021]], "relaxed_in": "r²SCAN+rVV10", "starting_structure": "a calculated one from the Alexandria database"}, "values": {"refractive_index_at_long_wavelengths": 2.04, "electronic_permittivity": 4.15, "refractive_index_at_589_nm": 2.13, "refractive_index_at_589_nm_by_polarisation": {"across c": 2.14, "along c": 2.1}, "birefringence_at_long_wavelengths": 0.035, "birefringence_at_589_nm": 0.04, "abbe_number": 15, "onset_of_direct_absorption_at_1_per_μm_eV": 4.0, "onset_above_band_gap_eV": 0.04, "onset_of_direct_absorption_at_10_per_μm_eV": 4.28, "direct_absorption_at_589_nm_per_μm": 0, "efficiency_of_an_ideal_solar_cell_0.5_μm_thick_by_direct_absorption_percent": 0.0}, "ground_state": {"method": "r²SCAN+rVV10", "program": "dft", "energy_above_hull_meV_per_atom": 53, "magnetic_order": "none"}, "notes_on_the_results": {"notes": ["Every transition is moved up by 0.46 eV, which makes the least direct gap 3.96 eV, as in HSE06. That is also its band gap.", "The transition across r²SCAN+rVV10's least direct gap, at the zone-boundary point k = (0, 0, 1.5), is weak: its Kane energy 2|p|²/m is 0.51 eV, as a mean over polarisations (0.00 across c and 1.5 along c). The first transition at that point whose mean Kane energy is 1 eV or more lies 0.76 eV higher.", "Some polarisation reaches 1 per μm at 3.97 eV, and at 4.06 eV all of them do, a spread of 0.10 eV. By axis, it is first reached at 4.06 eV across c and 3.97 eV along c.", "Up to 11 eV, the mean ε₂, smoothed by 0.1 eV, has peaks of 6.2 at 5.0 eV, 8.9 at 5.8 eV and 3.4 at 9.7 eV.", "Spin–orbit coupling, which is left out, narrows the least direct gap by 0.88 eV, and may move the onsets by as much. A solar cell's efficiency could be far from this one.", "The remaining notes are on the crystal's structure and ground state.", "The crystal's relaxation moved far from the starting structure."]}, "run_times": {"this_property": ["HSE06 single point with band energies (10 atoms, 16 k-points, bands at 3 k-points): 25 s on 16 vCPUs (Intel Xeon).", "r²SCAN+rVV10 single point with independent-particle optics (10 atoms, 4×4×4 k-mesh, 109 bands, k·p interpolation between the k-points): 78 s on 4 vCPUs (Intel Xeon).", "r²SCAN+rVV10 single point with independent-particle optics (10 atoms, 4×4×4 k-mesh, 1 k-point for the optics, 30 empty bands): 62 s on 4 vCPUs (Intel Xeon).", "Together these used 16 vCPU-minutes."]}}